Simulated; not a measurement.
{"formula": "Ba2Mg3Ga2", "space_group": "C2/m", "property": "Bader charges", "method": {"name": "r²SCAN, with Bader's analysis of the density", "program": "our DFT code", "known_error": "In our tests on over 100 crystals, our DFT code's and VASP's mean charges of an element differed by 0.01 e in the median, and by about 0.3 e at most, in perchlorates, where our DFT code's match a calculation with all the electrons."}, "notes": ["Sites are numbered by element in the order of the structure's list, and are given only where an element's atoms differ by 0.05 e or more.", "A Bader charge is not an oxidation state: in a salt it's usually smaller, and in an alloy it also counts how the atoms share the space.", "Our own script averages the atoms' charges, and gives any maximum of the density on a bond between two like atoms of a non-metal or metalloid to those atoms.", "Electrons between the atoms, as in an electride, count as an atom's unless the density has a maximum there."], "caution": "The crystal's structure or ground state is in some doubt; see the notes after the results.", "structure": {"cell": {"a": 12.585, "b": 4.635, "c": 8.263, "beta": 120.14}, "sites": [["Ba", "4i", 0.3674, 0, 0.2308], ["Mg", "2a", 0, 0, 0], ["Mg", "4i", 0.1495, 0, 0.4243], ["Ga", "4i", 0.3556, 0, 0.7937]], "relaxed_in": "r²SCAN", "starting_structure": "a calculated one from the Alexandria database"}, "values": {"mean_charges_e": {"Ba": 1.05, "Mg": 0.91, "Ga": -2.42}, "charges_of_unlike_sites_e": {"Mg1": 1.12, "Mg2": 0.81}, "mean_basin_volumes_Å3": {"Ba": 32.6, "Mg": 16.5, "Ga": 46.9}}, "ground_state": {"method": "r²SCAN", "program": "our DFT code", "energy_above_hull_meV_per_atom": 60, "magnetic_order": "ferromagnetic", "kind_of_order_is_decided_in_this_method": false}, "notes_on_the_results": {"notes": ["The remaining notes are on the crystal's structure and ground state.", "The magnetic order is undecided, since a rougher run with opposed spins, which are slight within the atomic spheres, ended near or below parallel spins and wasn't followed up. DFT often gives a metal weak moments that the real one lacks, so this one's may not be real."]}, "run_times": {"this_property": ["Our DFT code, r²SCAN single point with Bader charges (7 atoms, 450 k-points, spin-polarised): 22 s on 16 vCPUs (AMD EPYC)."]}}